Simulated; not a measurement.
{"formula": "Ca3GaAs3", "space_group": "P6_3/m", "property": "effective masses", "method": {"name": "r²SCAN+rVV10 without spin–orbit coupling or phonons, as the bare bands' conductivity masses, averaged over each edge's carriers at 300 K", "program": "The DFT code and BoltzTraP2 26.3.1", "known_error": "In our tests against HSE06 with spin–orbit coupling, r²SCAN's mean masses were 8% off for the electrons of 12 semiconductors and 13% off for the holes of nine, which were mostly too light."}, "notes": ["A carrier's mass is the harmonic mean over directions.", "The distance to the next band is the least at one k-point, among the states within 0.1 eV of the edge.", "Coordinates of k are in the reciprocal axes of the conventional cell.", "The remaining notes are on the crystal's structure and ground state.", "The gap in r²SCAN+rVV10 is typically 20 to 30% too narrow, by our tests."], "caution": "Some of these results are doubtful; see the notes after them.", "values": {"electron_mass_mₑ": 2.0, "electron_masses_by_direction_mₑ": {"in the ab plane": 5.1, "along c": 0.92}, "electron_density_of_states_mass_mₑ": 7.3, "effective_density_of_conduction_states_at_300_K_per_cm3": 4.9e+20, "conduction_bottom_at": "near k = (0.5, 0, 0.45)", "distance_to_the_next_conduction_band_eV": 0.0, "hole_mass_mₑ": 0.97, "hole_masses_by_direction_mₑ": {"in the ab plane": 1.2, "along c": 0.67}, "hole_density_of_states_mass_mₑ": 3.9, "effective_density_of_valence_states_at_300_K_per_cm3": 1.9e+20, "valence_top_at": "near k = (0.13, 0.33, 0)", "distance_to_the_next_valence_band_eV": 0.09}, "structure": {"cell": {"a": 8.603, "c": 6.023}, "sites": [["Ca", "6h", 0.3572, 0.0594, 0.25], ["Ga", "2c", "1/3", "2/3", 0.25], ["As", "6h", 0.068, 0.6904, 0.25]], "relaxed_in": "r²SCAN+rVV10", "starting_structure": "a calculated one from the Alexandria database"}, "ground_state": {"method": "r²SCAN+rVV10", "program": "dft", "energy_above_hull_meV_per_atom": 87, "magnetic_order": "none"}, "notes_on_the_results": {"notes": ["HSE06 puts the conduction bottom at Γ, so the electrons' masses may differ from these.", "The remaining notes are on the crystal's structure and ground state.", "The crystal lies 87 meV per atom above another structure of this formula, one from the Materials Project in space group Pnma."]}, "run_times": {"this_property": ["r²SCAN+rVV10 single point with band energies, 2 runs (14 atoms, 36 k-points): 8 s (bands at 2 k-points) and 25 s (bands at 20 k-points) on 4 vCPUs (Intel Xeon).", "r²SCAN+rVV10 single point with band energies, 5 runs (14 atoms, 36 k-points): from 16 s (bands at 88 k-points) to 45 s (bands at 320 k-points) on 16 vCPUs, summing to 2.0 min.", "BoltzTraP2, band interpolation and Boltzmann transport (14 atoms, 7 bands, 470 irreducible k-points): 21 s on 4 vCPUs (AMD EPYC).", "Together these used 36 vCPU-minutes."]}}